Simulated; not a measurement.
{"formula": "RbUO2(NO3)3", "space_group": "R-3c", "property": "orbital make-up of the electronic states", "method": {"name": "r²SCAN, with Löwdin's projections of the states", "program": "our DFT code", "known_error": "In our tests on 61 crystals, our DFT code and VASP agreed within 0.05 eV on a centre and 1 point on a share nine times in ten, but another choice of orbitals often changes a share by 10 to 60% of itself, and typically moves a centre by 0.1 eV, or by 0.3 for an early metal's d and 0.7 for a metal's p."}, "notes": ["Our DFT code projects the states on free atoms' orbitals, made orthogonal by Löwdin's method, and our own script averages over energy, so counts and shares are approximate.", "A shell's centre is the mean energy of the middle 80% of its filled states, over all its element's atoms, and its marks are the means around their 10% and 90% points. Its count includes its share of the bonds, so a formally empty shell has one too.", "What a shell has below the lowest energy that is counted, as in the 2s bands of N, O and F, is left out, so its count can be short.", "Energies are from the valence-band top, and states are counted down to −12 eV, or −17 for Rb 4p. A shell may have gaps between its marks, so its centre is a mean and needn't be a level. Weight in a distant band can pull a mark far out, and the centre too.", "In reality the 5f states of U are much changed by spin–orbit coupling and by correlation, which are left out, so their figures are only a rough guide.", "The shares of the highest filled and the lowest empty state are means over any states that are degenerate with them. Those within 0.3 eV can differ, since a flatter band nearby can outweigh that state.", "The rest of the states lies in shells that aren't named, such as most elements' outer s, or in no orbital, as between the atoms. Most metals' empty p shells aren't projected on, so their neighbours' counts and shares take in part of that weight.", "The d shell of U is wide enough to take in part of the neighbours' states, so its weight in the filled states can be too high.", "These states are calculated without spin–orbit coupling, which would split Rb 4p.", "The remaining notes are on the crystal's structure and ground state.", "Where empty 5f levels set the gap, that in r²SCAN can be far narrower than a hybrid functional's, and we haven't tested it against measurement.", "With spin–orbit coupling a gap in r²SCAN is usually too narrow, so it needn't be nearer the real one than the gap without."], "structure": {"cell": {"a": 9.425, "c": 18.851}, "sites": [["Rb", "6b", 0, 0, 0], ["U", "6a", 0, 0, 0.25], ["N", "18e", 0.3096, 0, 0.25], ["O", "12c", 0, 0, 0.1563], ["O", "18e", 0.4381, 0, 0.25], ["O", "36f", 0.0302, 0.4951, 0.911]], "relaxed_in": "r²SCAN", "starting_structure": "a measured one from the Crystallography Open Database"}, "values": {"filled_shells": {"Rb 4p": {"electrons_per_atom": 6.0, "centre_eV": -7.48, "lower_mark_eV": -7.7, "upper_mark_eV": -7.2}, "U 6d": {"electrons_per_atom": 1.7, "centre_eV": -3.12, "lower_mark_eV": -7.5, "upper_mark_eV": -1.1}, "U 5f": {"electrons_per_atom": 2.6, "centre_eV": -1.18, "lower_mark_eV": -3.2, "upper_mark_eV": -0.1}, "N 2p": {"electrons_per_atom": 1.8, "centre_eV": -7.22, "lower_mark_eV": -7.6, "upper_mark_eV": -6.6}, "O 2p": {"electrons_per_atom": 4.4, "centre_eV": -2.45, "lower_mark_eV": -7.6, "upper_mark_eV": -0.3}}, "shares_within_0.3_eV_of_the_valence_band_top_percent": {"O 2p": 84, "U 5f": 10, "U 6d": 2, "the rest": 3}, "shares_within_0.3_eV_of_the_conduction_band_bottom_percent": {"U 5f": 97, "O 2p": 2, "the rest": 1}, "shares_of_the_highest_filled_state_percent": {"O 2p": 70, "U 5f": 25, "the rest": 5}, "shares_of_the_lowest_empty_state_percent": {"U 5f": 98, "O 2p": 1, "the rest": 1}}, "ground_state": {"method": "r²SCAN", "program": "our DFT code", "energy_above_hull_meV_per_atom": 0, "magnetic_order": "none"}, "notes_on_the_results": {"notes": ["The highest energy at which Rb 4p holds most of the states is −7.45 eV, with no empty range between that and the next filled states."]}, "run_times": {"this_property": ["Our DFT code, r²SCAN single point with density of states (32 atoms, 4×4×4 k-mesh, 8×8×8 k-mesh for the density of states): 44 s on 16 vCPUs (AMD EPYC)."]}}